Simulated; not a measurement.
{"formula": "Ba2Zn4GeSi3", "space_group": "P-4m2", "property": "relaxed structure and formation energy", "method": {"name": "r²SCAN", "program": "dft", "known_error": "On alloys and other crystals with few anions or none in our tests, it missed measured formation enthalpies by 0.05 eV per atom and volumes by 1.5% on average. Its competing phases and elements may have used any of our builds. Put on one zero, their energies agreed within 0.13 meV per atom in nine of ten, but about one magnetic run in fifty ended in another state."}, "notes": ["A learned potential took the relaxation's first steps, and DFT finished it. No distortion of lower symmetry was looked for, except any that an order of spins or orbitals brings, so the crystal may be unstable against one.", "The hull is built from a list of measured and predicted phases of these elements, in the same method. Most of those were relaxed by a learned potential and then loosely by DFT, which in a few left the potential's cell as it was.", "The states at the Fermi level are averaged over about 0.1 eV.", "A label such as Zn1 counts that element's sites, in the structure's order.", "Our list of phases has no other structure of this formula, so none was compared."], "values": {"formation_energy_eV_per_atom": -0.338, "energy_above_hull_meV_per_atom": 38, "cohesive_energy_eV_per_atom": 3.12, "band_gap_eV": 0.0, "states_at_fermi_level_per_eV_per_atom": 0.26, "unenhanced_sommerfeld_coefficient_mJ_per_K2_per_mol_of_atoms": 0.61, "density_g_per_cm3": 5.53, "volume_Å3_per_atom": 20.8, "magnetic_order": "none", "dimensions_of_bonding": 3, "is_polar": false, "nearest_neighbours_Å": {"Zn–Si": 2.54, "Zn–Ge": 2.62, "Ba–Si": 3.38}, "neighbours": {"Ba": "6 Si (4 at 3.38 and 2 at 3.48 Å), 8 Zn (4 at 3.40 and 4 at 3.41 Å) and 2 Ge at 3.48 Å [1 more Si at 3.94 Å]", "Zn1 and Zn2": "4 Si at 2.60 Å, 4 Zn at 3.14 Å and 4 Ba at 3.41 Å", "Zn3": "3 Si (1 at 2.54 and 2 at 2.62 Å), 2 Ge at 2.62 Å and 4 Ba at 3.40 Å", "Ge": "4 Zn at 2.62 Å, 4 Si at 3.14 Å and 4 Ba at 3.48 Å", "Si1": "4 Zn at 2.62 Å, 4 Ge at 3.14 Å and 4 Ba at 3.48 Å [distorted cuboctahedron]", "Si2": "5 Zn (1 at 2.54 and 4 at 2.60 Å) and 4 Ba at 3.38 Å [1 more Ba at 3.94 Å]"}, "lowest_mixture_of_other_formulas": [{"formula": "BaZn2Si2", "space_group": "I4/mmm", "share_of_atoms": 0.75, "formation_energy_eV_per_atom": -0.352, "structure_is_from": "the Materials Project"}, {"formula": "BaZn2Ge2", "space_group": "I4/mmm", "share_of_atoms": 0.25, "formation_energy_eV_per_atom": -0.446, "structure_is_from": "the Materials Project"}], "energy_above_that_mixture_meV_per_atom": 38}, "structure": {"cell": {"a": 4.439, "c": 10.554}, "sites": [["Ba", "2g", 0, 0.5, 0.2455], ["Zn", "1a", 0, 0, 0], ["Zn", "1b", 0.5, 0.5, 0], ["Zn", "2g", 0, 0.5, 0.6316], ["Ge", "1c", 0.5, 0.5, 0.5], ["Si", "1d", 0, 0, 0.5], ["Si", "2g", 0, 0.5, 0.8723]], "relaxed_in": "r²SCAN", "before_relaxation": {"source": "a calculated one from the Alexandria database", "space_group": "P-4m2", "cell": {"a": 4.46, "c": 10.71}, "sites": [["Ba", "2g", 0, 0.5, 0.2459], ["Zn", "1a", 0, 0, 0], ["Zn", "1b", 0.5, 0.5, 0], ["Zn", "2g", 0, 0.5, 0.6323], ["Ge", "1c", 0.5, 0.5, 0.5], ["Si", "1d", 0, 0, 0.5], ["Si", "2g", 0, 0.5, 0.8721]]}}, "notes_on_the_results": {"notes": ["The formation energy is relative to bcc Ba, hcp Zn, diamond Ge and diamond Si.", "No lower state came from starting with parallel spins.", "Its electrons could fill whole bands, but these overlap the next by at least 1.00 eV."]}, "run_times": {"relaxation_and_ground_state": ["The learned potential PET-MAD, first guess at the structure, which DFT may not use (10 atoms): 14 s on 4 vCPUs (AMD EPYC).", "r²SCAN single point, 5 runs (10 atoms): from 14 s (75 k-points, spin-polarised) to 23 s (432 k-points) on 4 vCPUs, summing to 91 s.", "r²SCAN relaxation (10 atoms, 196 k-points, 5 steps): 10 s on 16 vCPUs (AMD EPYC).", "r²SCAN single point with band energies (10 atoms, 256 k-points, bands at 121 k-points): 11 s on 16 vCPUs (AMD EPYC).", "Together these used 13 vCPU-minutes."]}}